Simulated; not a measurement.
{"formula": "CaMg6VO8", "space_group": "P4/mmm", "property": "band gap and magnetic moments under pressure", "method": {"name": "r²SCAN+U (U = 1 eV on V), from cells of slightly less and more volume with the shape and atoms relaxed, at 0 K", "program": "dft", "known_error": "In our tests of r²SCAN on nine mostly stiff crystals without moments, the gap's dE/d ln V was on average 1.0 eV from the measured one and its dE/dP 7 meV per GPa, though a soft crystal's error per GPa can be many times that, and those tests say nothing of a magnet's slopes."}, "notes": ["The remaining notes are on the crystal's structure and ground state.", "In our tests on oxides, the gap in r²SCAN with a U missed measured ones by 0.5 eV on average, and was about as often too wide as too narrow.", "r²SCAN+U can choose the wrong magnetic order, or give one to a crystal that really has none."], "caution": "The crystal's structure or ground state is in some doubt; see the notes after the results.", "structure": {"cell": {"a": 4.327, "c": 8.589}, "sites": [["Ca", "1a", 0, 0, 0], ["Mg", "1b", 0, 0, 0.5], ["Mg", "1d", 0.5, 0.5, 0.5], ["Mg", "4i", 0, 0.5, 0.2574], ["V", "1c", 0.5, 0.5, 0], ["O", "2e", 0, 0.5, 0.5], ["O", "2f", 0, 0.5, 0], ["O", "2g", 0, 0, 0.2651], ["O", "2h", 0.5, 0.5, 0.2552]], "relaxed_in": "r²SCAN+U (U = 1 eV on V)", "starting_structure": "a calculated one from the Materials Project"}, "values": {"gap_slope_with_pressure_meV_per_GPa": 36.6, "gap_slope_with_log_volume_eV": -5.79, "least_direct_gap_slope_with_log_volume_eV": null, "log_moment_slope_with_log_volume": 0.15, "hydrostatic_bulk_modulus_GPa": 158}, "ground_state": {"method": "r²SCAN+U", "program": "dft", "energy_above_hull_meV_per_atom": 77, "band_gap_eV": 2.27, "magnetic_order": "antiferromagnetic"}, "notes_on_the_results": {"notes": ["With 2% less and more volume (steps of 0.02 in ln V), and the shape and atoms relaxed, in the same magnetic order, the pressure changes by +3.30 and −3.03 GPa, which is a bulk modulus of 158 GPa. Each 1% of volume changes a by 0.34% and c by 0.32%.", "The r²SCAN+U gap changes by +118 meV when squeezed and by −114 meV when stretched, so dE/d ln V is −5.79 eV and dE/dP is 36.6 meV per GPa.", "The least direct gap is given no slope, since the cell folds the bands of a smaller one.", "The integral of the spin density's size, which is 0.19 μB per atom, changes by −0.30% when squeezed and by +0.29% when stretched, so d ln m/d ln V is 0.15.", "The remaining notes are on the crystal's structure and ground state.", "Learned potentials relaxed some other structures of this formula and put them higher, and DFT didn't calculate them, so one may still be lower.", "The lowest calculated mixture of competing phases rests on the fitted energy of V, with which that metal's compounds are usually off by 0.1 eV for each of its atoms, and seldom by over 0.3. Alloys and other metal-rich compounds of V are left out in r²SCAN+U, and one of them might lower the mixture."]}, "run_times": {"this_property": ["r²SCAN+U relaxation in a fixed cell, 5 runs (32 atoms, 108 k-points, spin-polarised): from 14 s (3 steps) to 26 s (2 steps) on 16 vCPUs, summing to 94 s.", "r²SCAN+U single point with band energies, 3 runs (32 atoms, 108 k-points, bands at 15 k-points, spin-polarised): 11 to 19 s each on 16 vCPUs (Intel Xeon), summing to 46 s.", "Together these used 37 vCPU-minutes."]}}